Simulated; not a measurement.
{"formula": "C10H20ClNO3", "space_group": "Cc", "property": "band gap", "method": {"name": "HSE06, without phonons or spin–orbit coupling, but for the values that name the coupling", "program": "dft", "known_error": "In our tests on crystals of molecules or rare-gas atoms, HSE06's gap was 2 to 4.6 eV narrower than our G₀W₀'s and 3.8 narrower than one measured band gap, though 0.3 above one edge of absorption."}, "notes": ["HSE06's band edges were sought on its k-mesh, at points where the ground state's bands lie at or near their edges, and where its own levels pointed to a narrower gap. So a place that symmetry doesn't fix is usually taken from those bands, and is only rough.", "Coordinates of k are in the reciprocal axes of the conventional cell."], "structure": {"cell": {"a": 12.145, "b": 8.098, "c": 12.39, "beta": 113.33}, "sites": [["C", "4a", 0, 0.0089, 0], ["C", "4a", 0.0087, 0.1452, 0.5764], ["C", "4a", 0.1328, 0.2187, 0.6118], ["C", "4a", 0.2648, 0.1575, 0.4051], ["C", "4a", 0.2779, 0.4523, 0.8903], ["C", "4a", 0.2863, 0.3061, 0.971], ["C", "4a", 0.3194, 0.2908, 0.2584], ["C", "4a", 0.3729, 0.4211, 0.4579], ["C", "4a", 0.4107, 0.2288, 0.0155], ["C", "4a", 0.4725, 0.1615, 0.4276], ["H", "4a", 0.0024, 0.0989, 0.6571], ["H", "4a", 0.0393, 0.2685, 0.9093], ["H", "4a", 0.0629, 0.0992, 0.057], ["H", "4a", 0.1841, 0.2311, 0.3823], ["H", "4a", 0.1882, 0.4934, 0.3588], ["H", "4a", 0.229, 0.3412, 0.2236], ["H", "4a", 0.2193, 0.2133, 0.9232], ["H", "4a", 0.2464, 0.0506, 0.3474], ["H", "4a", 0.2998, 0.1588, 0.6935], ["H", "4a", 0.2642, 0.3492, 0.0437], ["H", "4a", 0.2922, 0.4086, 0.8133], ["H", "4a", 0.299, 0.1205, 0.4969], ["H", "4a", 0.3203, 0.1725, 0.2169], ["H", "4a", 0.3594, 0.3821, 0.5363], ["H", "4a", 0.3817, 0.377, 0.2456], ["H", "4a", 0.4191, 0.1257, 0.0753], ["H", "4a", 0.4259, 0.1778, 0.9408], ["H", "4a", 0.4538, 0.0471, 0.3775], ["H", "4a", 0.5016, 0.1356, 0.521], ["H", "4a", 0.5007, 0.3815, 0.8608], ["O", "4a", 0.0382, 0.0206, 0.4075], ["O", "4a", 0.1538, 0.3544, 0.5829], ["O", "4a", 0.2175, 0.1143, 0.6782], ["N", "4a", 0.3589, 0.2597, 0.3872], ["Cl", "4a", 0.4701, 0.1922, 0.7283]], "relaxed_in": "r²SCAN+rVV10", "starting_structure": "a measured one from the Crystallography Open Database"}, "values": {"band_gap_eV": 6.72, "gap_type": "indirect, but nearly direct", "valence_top_at": "near k = (0, 0.27, 0)", "conduction_bottom_at": "zone-boundary point k = (1, 0, 0)", "least_direct_gap_eV": 6.74, "least_direct_gap_at": "near k = (0, 0.27, 0)", "band_gap_with_spin_orbit_eV": 6.71}, "ground_state": {"method": "r²SCAN+rVV10", "program": "dft", "energy_above_hull_meV_per_atom": 129, "band_gap_eV": 5.54, "magnetic_order": "none"}, "notes_on_the_results": {"notes": ["The gap with spin–orbit coupling is HSE06's, less the 0.01 eV that the coupling takes from the gap in r²SCAN on this structure.", "The remaining notes are on the crystal's structure and ground state.", "Its volume ends 6% smaller than in the measured structure from which it began. The calculation leaves out thermal and zero-point expansion."]}, "run_times": {"this_property": ["HSE06 single point with band energies (70 atoms, 15 k-points, bands at 6 k-points): 44 s on 16 vCPUs (AMD EPYC).", "r²SCAN single point, 2 runs (70 atoms): 17 s (24 k-points) and 23 s (75 k-points) on 16 vCPUs.", "r²SCAN single point with band energies, 2 runs (70 atoms, 24 k-points): 24 s (bands at 52 k-points) and 27 s (bands at 48 k-points) on 16 vCPUs (AMD EPYC).", "r²SCAN+SOC single point with band energies (70 atoms, 24 k-points, with a search for the band edges over many further k-points): 85 s on 16 vCPUs (AMD EPYC).", "Together these used 59 vCPU-minutes.", "Of these, the runs added for a study of the band edges with spin–orbit coupling (methods run: r²SCAN, r²SCAN+SOC) used 47 vCPU-minutes.", "A calculation may also rest on runs that weren't added for it."]}}